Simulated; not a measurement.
{"molecule": "Sb(SiH3)2", "what": "The cross section and rate for the ionisation of bis(silyl)antimony by electrons, with its polarisability, in the gas", "formula": "H6SbSi2", "ligands": {"SiH3": "silyl"}, "about": "Each species is calculated as one molecule in vacuum, in its lowest form found. Molecules are chosen to fill series, and some have never been made.", "series": ["The ions of M(SiH3)2, in the gas", "The ions of SbX2, in the gas", "The ions of Sb(SiH3)ₙ, in the gas"], "method": {"structure": "The lowest form found of the neutral, a doublet, from starts that the learned potential OrbMol-v2 proposed. It was relaxed in ωB97X-D3(BJ), in PySCF.", "cross_section": "The binary-encounter-Bethe (BEB) model of Kim and Rudd (Phys. Rev. A 50, 3954), a formula with no fitted constant, on the binding and kinetic energies of Hartree–Fock orbitals from PySCF 2.15.1. Those are in def2-TZVP. The level with the largest share (94%) of the orbital that ωB97X-D3(BJ)'s ion lacks is moved to ωB97M-V's vertical ionisation energy, as is any that lies above that, and the others keep Hartree–Fock's energies, which are often too deep. The rates depend strongly on those levels, so they're rougher than the peak. It's the total over all the ions that a collision gives, but leaves out excitation followed by autoionisation. Orbitals of like energies are listed together. Atoms beyond Ne have that basis uncontracted, and SBKJC core potentials, after Huo and Kim (Chem. Phys. Lett. 319, 576). Ionisation from those cores is left out.", "on_G₀W₀'s_levels": "The same sum, on ωB97X-D3(BJ)'s orbitals in that basis, with their binding energies from PySCF's G₀W₀ (density-fitted, by analytic continuation), and with no level moved. Each estimates a band of the photoelectron spectrum, without spin–orbit coupling, though beyond about 20 eV a real band often breaks up into satellites. Levels that DFT puts deeper than 40 eV only keep DFT's energies, and are marked so. A level's make-up is Löwdin's, in the free atoms' orbitals. Each spin has levels of its own, which only roughly stand for the ion's multiplets.", "dipole_and_polarisability": "ωB97M-V without its VV10 term, in PySCF, with all electrons in x2c-TZVPPall and diffuse functions. The polarisability is the electronic part alone, from the dipole in small static fields."}, "checks_against_measurements": ["On 13 measured peak cross sections of main-group molecules (etchants, CO2 and halides of Si, Ga, Ge and Sn), BEB on Hartree–Fock's levels is off by a mean of 1.54 Å² (20.6%), and it misses the limits that were set beforehand (20% in values, 50% in their differences, and 85% of those with the right sign). Its mean signed error is -9.8%, and its largest is 3.71 Å². Its differences between related molecules are 38% off, and 10 of the 11 that are clearly not zero have the right sign. On those 13, BEB on G₀W₀'s levels is off by 22.7%, and misses the limits too. On 7 more (alcohols, oxides of nitrogen and C2H2), which are too few to judge, the two are off by 12.5% and 20.6%, or 16.1% and 19.5% with a rough value for SiMe4.", "The rates, and the cross sections away from the peak, aren't checked.", "On 240 measured photoelectron bands up to 20 eV, of 50 small closed-shell molecules with no metal (matched in order), G₀W₀ is off by a mean of 0.24 eV (1.6%) and at most 1.0 eV, which passes the limit of 3% that was set beforehand. On 58 measured first bands of closed shells, many with heavy atoms, G₀W₀ is off by a mean of 0.15 eV (1.3%) and at most 0.5 eV, which passes the limit of 3% that was set beforehand. Radicals' aren't checked.", "On 16 measured polarisabilities (of hydrides, halides, three metallocenes and OsO4), ωB97M-V is off by a mean of 0.31 Å³ (3.6%), which passes the limit of 6% that was set beforehand, as do its trends. It had no case like this one, so this counts as unchecked."], "vertical_ionisation_energy_eV": {"ωB97M-V": 8.2, "PBE0-D3(BJ)": 8.23, "r²SCAN-D4": 8.34, "B2GP-PLYP-D3(BJ)": 8.19, "CCSD(T)": 8.2}, "Hartree–Fock_orbitals_[binding_eV,kinetic_eV,electrons]": [[8.8, 10.6, 1, "moved to the ionisation energy"], [9.2, 11.2, 1], [9.6, 11.5, 1], [10.2, 12.6, 2], [13.1, 14.9, 4], [13.7, 13.6, 4], [16.6, 9.8, 1], [17.7, 9.9, 1], [19.4, 9.0, 2], [20.9, 6.7, 1], [21.6, 6.2, 1]], "BEB_cross_section_Å²": {"10 eV": 0.491, "12 eV": 1.71, "15 eV": 3.87, "20 eV": 7.41, "30 eV": 11.7, "50 eV": 14.0, "70 eV": 13.7, "100 eV": 12.4, "200 eV": 8.95, "500 eV": 4.86, "1000 eV": 2.85}, "its_peak": {"eV": 54, "Å²": 14.0}, "BEB_rate_coefficient_for_Maxwellian_electrons_m³_per_s": {"kT = 2 eV": {"value": 8.3e-16, "with_the_methods'_highest_and_lowest_ionisation_energies": [8e-16, 8.3e-16]}, "kT = 3 eV": {"value": 5.4e-15, "with_the_methods'_highest_and_lowest_ionisation_energies": [5.3e-15, 5.4e-15]}, "kT = 5 eV": {"value": 2.9e-14, "with_the_methods'_highest_and_lowest_ionisation_energies": [2.8e-14, 2.9e-14]}, "kT = 10 eV": {"value": 1.2e-13, "with_the_methods'_highest_and_lowest_ionisation_energies": [1.2e-13, 1.2e-13]}}, "on_G₀W₀'s_levels": {"G₀W₀_levels_[binding_eV,kinetic_eV,electrons,make-up]": [[8.4, 10.9, 1, "89% Sb 5p"], [9.2, 11.6, 1, "57% Sb 5p"], [9.5, 11.8, 1, "56% Sb 5p"], [9.9, 12.8, 1, "41% Sb 5p, 40% Si 3p"], [10.1, 12.8, 1, "42% Sb 5p, 39% Si 3p"], [12.5, 14.9, 4, "58% H 1s, 37% Si 3p"], [12.9, 13.4, 4, "53% H 1s, 41% Si 3p"], [15.6, 9.8, 1, "43% Sb 5s, 24% H 1s"], [16.2, 9.9, 1, "35% Sb 5s, 29% H 1s"], [17.7, 9.0, 2, "51% Si 3s, 41% H 1s"], [18.8, 6.4, 1, "40% Si 3s, 27% Sb 5s"], [19.0, 6.2, 1, "38% Sb 5s, 34% Si 3s"]], "BEB_cross_section_Å²": {"10 eV": 0.452, "12 eV": 1.7, "15 eV": 4.25, "20 eV": 8.2, "30 eV": 12.8, "50 eV": 15.0, "70 eV": 14.6, "100 eV": 13.3, "200 eV": 9.47, "500 eV": 5.13, "1000 eV": 3.0}, "its_peak": {"eV": 53, "Å²": 15.1}, "BEB_rate_coefficient_for_Maxwellian_electrons_m³_per_s": {"kT = 2 eV": 8.5e-16, "kT = 3 eV": 5.7e-15, "kT = 5 eV": 3.1e-14, "kT = 10 eV": 1.3e-13}, "agreement": "Its first level, at 8.41 eV, is 2% above ωB97M-V's vertical ionisation energy without its spin–orbit shift. Its peak is 8% above that on Hartree–Fock's levels, and its rate at kT = 3 eV is 6% above theirs."}, "in_ωB97M-V": {"dipole_moment_D": 0.16, "mean_polarisability_Å³": 15.9}, "atoms_in_ωB97X-D3(BJ)_Å": "Sb 0.000 0.000 0.000; Si 1.368 1.991 0.742; H 2.102 1.676 1.995; H 2.361 2.322 -0.311; H 0.508 3.176 0.977; Si 2.058 -1.378 0.501; H 3.271 -0.713 -0.039; H 2.212 -1.510 1.972; H 1.952 -2.734 -0.091", "run_times": ["ωB97X-D3(BJ) relaxations of a neutral species, with its vibrations, and its single points in four functionals and with spin–orbit coupling, and its ions at that structure, its Hartree–Fock orbitals and its dipole in small fields, in PySCF (9 atoms): 537 s on 4 vCPUs (AMD EPYC).", "ωB97X-D3(BJ) single points of a neutral and its cation, with the neutral's Hartree–Fock orbitals and G0W0 levels, in PySCF (9 atoms): 61 s on 4 vCPUs (AMD EPYC)."]}